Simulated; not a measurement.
{"formula": "K2Cu3RhF12", "space_group": "P-1", "property": "orbital make-up of the electronic states", "method": {"name": "r²SCAN+U (U = 3 eV on Cu), with Löwdin's projections of the states", "program": "our DFT code", "known_error": "In our tests on eleven compounds of Cr to Ni, VASP's U, which acts on other orbitals than our DFT code's, gave the d states 1 to 9 points more of the valence edge, in one made the lowest empty state another band's, and moved the d states' centre up by up to 0.4 eV and the anion's p down by up to 0.6 in the five where those were compared, while another choice of orbitals often changes a share by 10 to 60% of itself."}, "notes": ["Our DFT code projects the states on free atoms' orbitals, made orthogonal by Löwdin's method, and our own script averages over energy, so counts and shares are approximate.", "A shell's centre is the mean energy of the middle 80% of its filled states, over all its element's atoms, and its marks are the means around their 10% and 90% points. Its count includes its share of the bonds, so a formally empty shell has one too.", "What a shell has below the lowest energy that is counted, as in the 2s bands of N, O and F, is left out, so its count can be short.", "Energies are from the valence-band top, and states are counted down to −12 eV, or −17 for K 3p. A shell may have gaps between its marks, so its centre is a mean and needn't be a level. Weight in a distant band can pull a mark far out, and the centre too.", "The U lowers the filled states of the shell that it acts on and raises the empty ones, so these figures depend on its size.", "The shares of the highest filled and the lowest empty state are means over any states that are degenerate with them. Those within 0.3 eV can differ, since a flatter band nearby can outweigh that state.", "The rest of the states lies in shells that aren't named, such as most elements' outer s, or in no orbital, as between the atoms. Most metals' empty p shells aren't projected on, so their neighbours' counts and shares take in part of that weight.", "The remaining notes are on the crystal's structure and ground state.", "r²SCAN+U can choose the wrong magnetic order, or give one to a crystal that really has none.", "Where Cu is beyond divalent, the gap and the moments can be false: r²SCAN with a U gave both to LaCuO₃, whose films are paramagnetic metals (Wang et al., arXiv:2504.07369, 2025).", "With a U, an order of the d orbitals can distort a crystal far more than it really does."], "caution": "The crystal's structure or ground state is in some doubt; see the notes after the results.", "values": {"filled_shells": {"K 3p": {"electrons_per_atom": 6.0, "centre_eV": -11.37, "lower_mark_eV": -11.5, "upper_mark_eV": -11.3}, "Cu 3d": {"electrons_per_atom": 9.1, "centre_eV": -3.45, "lower_mark_eV": -5.9, "upper_mark_eV": -1.6}, "Rh 4d": {"electrons_per_atom": 6.6, "centre_eV": -3.2, "lower_mark_eV": -6.4, "upper_mark_eV": -0.1}, "F 2p": {"electrons_per_atom": 5.7, "centre_eV": -3.71, "lower_mark_eV": -5.9, "upper_mark_eV": -1.9}}, "shares_within_0.3_eV_of_the_valence_band_top_percent": {"Rh 4d": 59, "F 2p": 36, "Cu 3d": 2, "the rest": 2}, "shares_within_0.3_eV_of_the_conduction_band_bottom_percent": {"Rh 4d": 66, "F 2p": 31, "Cu 3d": 2, "the rest": 2}, "shares_of_the_highest_filled_state_percent": {"Rh 4d": 61, "F 2p": 37, "the rest": 2}, "shares_of_the_lowest_empty_state_percent": {"Rh 4d": 67, "F 2p": 30, "Cu 3d": 1, "the rest": 2}, "other_spins_edge_below_the_valence_band_top_eV": 0.25, "other_spins_edge_above_the_conduction_band_bottom_eV": 1.77, "top_and_bottom_have_opposite_spins": false}, "structure": {"cell": {"a": 6.429, "b": 7.012, "c": 7.676, "alpha": 63.18, "beta": 66.14, "gamma": 62.92}, "sites": [["K", "2i", 0.4445, 0.3694, 0.2858], ["Cu", "1a", 0, 0, 0], ["Cu", "1c", 0, 0.5, 0], ["Cu", "1d", 0.5, 0, 0], ["Rh", "1b", 0, 0, 0.5], ["F", "2i", 0.1114, 0.6831, 0.0451], ["F", "2i", 0.1126, 0.6803, 0.6643], ["F", "2i", 0.1668, 0.9079, 0.2646], ["F", "2i", 0.2817, 0.0284, 0.4909], ["F", "2i", 0.3179, 0.0041, 0.855], ["F", "2i", 0.3319, 0.3108, 0.9723]], "relaxed_in": "r²SCAN+U (U = 3 eV on Cu)", "starting_structure": "a calculated one from the Alexandria database"}, "ground_state": {"method": "r²SCAN+U", "program": "our DFT code", "energy_above_hull_meV_per_atom": 15, "magnetic_order": "ferrimagnetic", "kind_of_order_is_decided_in_this_method": false}, "notes_on_the_results": {"notes": ["The highest energy at which K 3p holds most of the states is −11.26 eV, and the next band begins 4.00 eV above that.", "The remaining notes are on the crystal's structure and ground state.", "The crystal's relaxation began in space group R-3m with 18 atoms in the primitive cell, and didn't keep that symmetry.", "The magnetic order is undecided, since the states that were compared may fill their orbitals differently.", "Against the structure on which the magnetic orders were first compared, the lowest one's relaxation strains the crystal by up to 6.2% and shifts atoms by up to 1.40 Å.", "The electrons with a U may settle in several states, and this is the lowest that a search found in this cell.", "The crystal has moments on Rh, which has no U, and in our tests on such compounds the gap in r²SCAN+U was typically a third of HSE06's.", "The ground state leaves out spin–orbit coupling, which is strong on Rh, and can change or remove the moments, and with them the order and any gap."]}, "run_times": {"this_property": ["Our DFT code, r²SCAN+U single point with density of states (36 atoms, 60 k-points, 384-point k-mesh for the density of states, spin-polarised): 11 min on 16 vCPUs (Intel Xeon)."]}}